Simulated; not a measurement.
{"formula": "Ba2CuTeO6", "space_group": "C2/m", "property": "band gap", "method": {"name": "HSE06, without phonons or spin–orbit coupling, but for the values that name the coupling", "program": "dft", "known_error": "In our tests on nine magnetic oxides of copper, HSE06's gap was always wider than the measured one, by 1.4 eV on average."}, "notes": ["Whether the gap is direct is judged in the zone of the magnetic cell, which is twice as large as the crystal's primitive cell and folds its bands.", "Excitations within a partly filled d shell can absorb light far below this gap.", "That is with the moments along c, and is only an estimate, since a magnet's band edges may be other states in the two methods.", "The remaining notes are on the crystal's structure and ground state.", "r²SCAN can choose the wrong magnetic order, or give one to a crystal that really has none."], "structure": {"cell": {"a": 10.268, "b": 5.73, "c": 10.152, "beta": 107.94}, "sites": [["Ba", "4i", 0.1287, 0, 0.3776], ["Ba", "4i", 0.2847, 0, 0.8532], ["Cu", "4i", 0.4058, 0, 0.2155], ["Te", "2a", 0, 0, 0], ["Te", "2d", 0, 0.5, 0.5], ["O", "4i", 0.1797, 0, 0.1305], ["O", "4i", 0.3632, 0, 0.5939], ["O", "8j", 0.0576, 0.2412, 0.8944], ["O", "8j", 0.1026, 0.2718, 0.6329]], "relaxed_in": "r²SCAN", "starting_structure": "a calculated one from the Open Quantum Materials Database"}, "values": {"band_gap_eV": 3.38, "gap_type": "indirect", "least_direct_gap_eV": 3.47, "band_gap_with_spin_orbit_eV": 3.37, "sizes_of_the_largest_moments_within_atomic_spheres_μB": {"Cu": 0.74}}, "ground_state": {"method": "r²SCAN", "program": "dft", "energy_above_hull_meV_per_atom": 0, "band_gap_eV": 1.08, "band_gap_with_spin_orbit_eV": 1.07, "magnetic_order": "antiferromagnetic"}, "notes_on_the_results": {"notes": ["The gap with spin–orbit coupling is HSE06's, less the 0.01 eV that the coupling takes from the gap in r²SCAN on this structure."]}, "run_times": {"this_property": ["HSE06 single point with band energies (40 atoms, 12 k-points, bands at 2 k-points, spin-polarised): 5.1 min on 32 vCPUs (AMD EPYC)."]}}